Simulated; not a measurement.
{"formula": "Ta5N6", "space_group": "P6_3/mcm", "property": "core-level shift in X-ray photoemission", "of": {"line": "Ta 4f", "reference": "tantalum, in space group 229"}, "method": {"name": "r²SCAN without spin–orbit coupling, with a core electron lifted to the Fermi level on one atom in a supercell of 66 atoms, and the valence electrons relaxed (ΔSCF). Our own script subtracts the reference crystal's result", "program": "VASP 6.6.1", "known_error": "In our tests on 43 lines of metals it missed the measured shifts by 0.3 eV on average, and Pd's and Pt's in intermetallics were about 0.6 too high."}, "notes": ["The sites of Ta are numbered as the structure lists them, and a value without a site is the mean over its atoms.", "A positive shift is a higher binding energy than the reference's. The initial-state part is from the level's depth in the ground state, and the screening part is positive where the hole is screened less well than in the reference. Satellites, vibrations and surfaces are left out.", "The level's depth is from the crystal's own cell, and the screening part from two runs of the supercell with the same settings, with the hole and without. There the hole's atom is a species of its own, and the others may have softer PAW files.", "The reference was calculated at its measured structure."], "structure": {"cell": {"a": 5.185, "c": 10.421}, "sites": [["Ta", "4d", "1/3", "2/3", 0], ["Ta", "6g", 0.3241, 0, 0.25], ["N", "12k", 0.3414, 0, 0.6214]], "relaxed_in": "r²SCAN", "starting_structure": "a measured one from the Crystallography Open Database"}, "values": {"binding_energy_from_the_fermi_level_eV": 24.07, "binding_energy_shift_eV": 2.47, "initial_state_part_eV": 2.36, "screening_part_eV": 0.1, "binding_energy_from_the_fermi_level_by_site_eV": {"Ta1": 24.22, "Ta2": 23.96}, "binding_energy_shift_by_site_eV": {"Ta1": 2.62, "Ta2": 2.36}, "initial_state_part_by_site_eV": {"Ta1": 2.85, "Ta2": 2.04}, "screening_part_by_site_eV": {"Ta1": -0.22, "Ta2": 0.32}, "counted_from": "the Fermi level", "reference_counted_from": "the Fermi level"}, "ground_state": {"method": "r²SCAN", "program": "our DFT code", "energy_above_hull_meV_per_atom": 18, "magnetic_order": "none"}, "run_times": {"this_property": ["VASP, r²SCAN ground state with its core levels, 2 runs: 19 s (1 atom, 23×23×23 k-mesh) and 3.6 min (22 atoms, 500 k-points) on 16 vCPUs (AMD EPYC).", "VASP, r²SCAN ΔSCF core-level binding energy from a ground state and a core-hole run, 3 runs: from 5.0 min (27 atoms, 4×4×4 k-mesh) to 20 min (66 atoms, 48 k-points) on 16 vCPUs, summing to 39 min.", "Together these used 11 vCPU-hours.", "Its runs, timed or not, include those on its reference."]}}